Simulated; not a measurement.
{"formula": "MgIn2S4", "space_group": "I-42m", "property": "Bader charges", "method": {"name": "r²SCAN+rVV10, with Bader's analysis of the density", "program": "our DFT code", "known_error": "In our tests on over 100 crystals, our DFT code's and VASP's mean charges of an element differed by 0.01 e in the median, and by about 0.3 e at most, in perchlorates, where our DFT code's match a calculation with all the electrons."}, "notes": ["A Bader charge is not an oxidation state: in a salt it's usually smaller, and in an alloy it also counts how the atoms share the space.", "Our own script averages the atoms' charges, and gives any maximum of the density on a bond between two like atoms of a non-metal or metalloid to those atoms.", "The remaining notes are on the crystal's structure and ground state.", "The gap in r²SCAN+rVV10 is typically 20 to 30% too narrow, by our tests."], "values": {"mean_charges_e": {"Mg": 1.67, "In": 1.33, "S": -1.08}, "mean_basin_volumes_Å3": {"Mg": 6.3, "In": 18.8, "S": 32.5}}, "structure": {"cell": {"a": 5.543, "c": 11.323}, "sites": [["Mg", "2a", 0, 0, 0], ["In", "4d", 0, 0.5, 0.25], ["S", "8i", 0.2378, 0.2378, 0.3831]], "relaxed_in": "r²SCAN+rVV10", "starting_structure": "a calculated one from the Alexandria database"}, "ground_state": {"method": "r²SCAN+rVV10", "program": "our DFT code", "energy_above_hull_meV_per_atom": 60, "magnetic_order": "none"}, "notes_on_the_results": {"notes": ["The remaining notes are on the crystal's structure and ground state.", "The crystal lies 60 meV per atom above another structure of this formula, one from the Materials Project in space group Fd-3m."]}, "run_times": {"this_property": ["Our DFT code, r²SCAN+rVV10 single point with Bader charges (7 atoms, 245 k-points): 17 s on 4 vCPUs (AMD EPYC)."]}}